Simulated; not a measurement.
{"material": "amorphous Zr₅₈Pb₃₇Ba₅ oxide", "nominal_atomic_percent": {"Ba": 1.94, "O": 61.24, "Pb": 14.34, "Zr": 22.48}, "how_its_cells_were_made": "The learned potential PET-MAD-S 1.6 cooled 6 melts of about 98 atoms (starting temperature 3900 to 4400 K) at 85 to 97 K/ps, with its pressure corrected to DFT's, to 45% of their starting temperature, and then to 300 K in a few ps. VASP, in r²SCAN+rVV10 without spin, then relaxed each glass's atoms and volume at 0 K. Springs kept the hot anions from pairing. So fast a quench leaves more disorder than a real glass has, and the composition may really crystallise or unmix.", "cell": "Number 4 of 6. One cell's values scatter about the glass's.", "atoms_in_the_cell": {"Ba": 2, "O": 60, "Pb": 14, "Zr": 22}, "structure": {"method": "A learned potential's quench, last relaxed in r²SCAN+rVV10 by our DFT code.", "cubic_cell_side_angstrom": 11.781, "positions_angstrom": {"Ba": [[6.88, 9.68, 1.79], [11.06, 1.62, 6.64]], "O": [[10.39, 7.46, 1.66], [3.65, 9.82, 2.21], [8.9, 11.09, 8.88], [3.3, 3.52, 4.06], [11.76, 4.0, 7.54], [9.93, 6.46, 10.37], [4.78, 8.0, 7.5], [4.3, 7.05, 10.01], [1.31, 5.67, 9.66], [7.94, 11.52, 11.3], [7.65, 1.88, 8.37], [8.32, 8.45, 8.6], [1.73, 8.13, 2.91], [2.06, 11.65, 3.65], [10.6, 7.14, 7.74], [3.31, 6.7, 4.74], [7.65, 4.67, 3.78], [2.93, 9.28, 5.58], [6.72, 2.23, 11.09], [8.34, 4.94, 0.73], [6.92, 5.82, 7.49], [7.18, 6.37, 10.18], [1.49, 7.32, 0.03], [0.69, 2.07, 4.39], [2.64, 4.59, 0.81], [9.15, 5.35, 6.66], [7.03, 7.08, 1.39], [9.14, 2.72, 11.12], [0.78, 10.14, 0.83], [6.16, 3.99, 9.15], [3.97, 7.4, 0.9], [3.82, 5.48, 7.27], [6.18, 3.1, 6.2], [0.4, 9.57, 5.82], [3.62, 10.78, 7.91], [5.93, 9.03, 10.97], [4.56, 1.47, 8.88], [10.57, 1.47, 9.23], [4.34, 0.71, 4.5], [5.8, 0.12, 1.85], [8.58, 8.76, 11.55], [3.12, 1.7, 1.9], [1.77, 2.67, 9.22], [4.8, 5.62, 2.72], [10.91, 6.09, 4.56], [2.76, 2.81, 6.77], [3.16, 9.73, 10.76], [2.23, 8.49, 8.24], [5.7, 4.98, 0.05], [1.47, 11.62, 9.06], [11.37, 10.63, 3.39], [3.63, 4.59, 9.64], [1.83, 0.38, 6.46], [8.91, 2.73, 6.02], [11.45, 10.05, 8.3], [5.8, 3.18, 2.11], [1.41, 6.1, 6.86], [5.51, 8.47, 3.82], [8.82, 4.38, 9.08], [6.06, 10.45, 8.86]], "Pb": [[0.35, 6.28, 2.55], [0.18, 7.69, 9.69], [7.51, 1.42, 1.2], [4.84, 4.84, 5.18], [4.49, 2.67, 10.73], [8.63, 6.44, 4.74], [11.08, 3.57, 10.02], [5.99, 0.62, 7.47], [0.43, 0.95, 2.51], [11.44, 11.31, 10.15], [10.51, 9.85, 1.49], [5.14, 9.68, 5.8], [7.39, 2.4, 4.48], [9.67, 9.65, 7.15]], "Zr": [[1.3, 9.81, 4.1], [11.25, 5.68, 6.52], [7.67, 9.85, 10.01], [2.69, 1.2, 8.23], [1.57, 10.23, 7.39], [2.1, 4.38, 8.12], [6.67, 5.04, 2.02], [2.41, 9.05, 0.65], [2.56, 1.74, 4.99], [8.73, 6.48, 8.56], [7.73, 3.73, 7.35], [3.8, 3.61, 2.14], [9.03, 6.9, 0.29], [2.98, 7.36, 6.63], [5.28, 5.73, 8.68], [3.96, 7.57, 3.06], [5.73, 7.12, 11.55], [7.55, 4.11, 10.73], [4.34, 9.35, 9.19], [4.01, 0.06, 2.66], [2.76, 5.89, 11.11], [8.61, 1.15, 9.91]]}}, "density": {"method": "The volume that VASP's r²SCAN+rVV10 gave after the learned potential's quench.", "known_error": "It was 4% from the measured density (root mean square) in 45 oxide glasses and dense films.", "g_per_cm3": 6.24}, "thermal_conductivity": {"method": "Calculated by the harmonic theory of Allen and Feldman, in r²SCAN+rVV10 without spin, by our plane-wave PAW DFT code. That relaxed the cell's atoms again at its volume, to 0.003 eV/Å, and found its force constants by perturbation theory, at 500 eV and Γ. They were interpolated to 4×4×4 wavevectors, with the long-ranged forces of the Born charges. A mode's diffusivity sums its couplings to the others by the heat flux, and we gave that sum's delta function a Gaussian's standard deviation of 0.97 meV, which is four spacings of the lower half of the modes. The modes have Bose–Einstein statistics, and the structure is frozen at every temperature. Anharmonicity, the long free paths of sound waves, any electrons' heat and a film's interfaces are left out.", "known_error": "It usually reads low, and it failed its check on films. For about 55 bulk oxide glasses at room temperature, it gave a median 0.8 of the measured value, and 0.65 to 1.1 for eight in ten. About a quarter of those were measured as diffusivities, which we multiplied by our own heat capacities. For 19 oxide and nitride films the median was 0.8 too, but that range was 0.5 to 1.6, and it predicted the changes between one laboratory's films no better than assuming none. In–Zn and In–Ga–Zn oxides read 0.45 to 0.75, and no oxide of Hf or Zr could be checked. Other temperatures are nearly unchecked, and the cold values can be much lower still, as Si₃N₄'s was at 100 K.", "at_300_k_w_per_m_k": 0.548, "along_x_y_and_z_at_300_k_w_per_m_k": [0.508, 0.586, 0.551], "by_temperature_w_per_m_k": {"100 K": 0.277, "150 K": 0.381, "200 K": 0.457, "250 K": 0.511, "300 K": 0.548, "400 K": 0.593, "500 K": 0.618, "600 K": 0.632}}, "dielectric_response": {"method": "Perturbation theory in r²SCAN+rVV10 by our DFT code, on a shifted 2×2×2 mesh, with the ions' part from the harmonic modes at Γ. One soft mode can dominate that part in a cell.", "known_error": "These weren't themselves checked against measurements. In 356 oxide cells both constants were a median 2% above those of a method in VASP, whose static constant erred by about 25% against measured oxides. That one was 1.6 to 1.8 times too high for five of nine films with much La or Zr, and only 0.4 to 0.6 of the four highest measured constants, those of Nb₂O₅, SrTa₂O₆, LaLuO₃ and a bismuth borate.", "electronic_dielectric_constant": 4.42, "static_dielectric_constant": 22.5, "mean_born_charges_e": {"Ba": 2.89, "O": -2.56, "Pb": 2.88, "Zr": 4.87}}, "run_times": ["r²SCAN+rVV10 relaxation, perturbation theory with a field and Allen–Feldman sums in our DFT code (98 atoms): 734 s on 16 vCPUs (AMD EPYC)."]}